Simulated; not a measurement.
{"formula": "Y5Zn2Al", "space_group": "I4/mcm", "property": "Bader charges", "method": {"name": "r²SCAN, with Bader's analysis of the density", "program": "our DFT code", "known_error": "In our tests on over 100 crystals, our DFT code's and VASP's mean charges of an element differed by 0.01 e in the median, and by about 0.3 e at most, in perchlorates, where our DFT code's match a calculation with all the electrons."}, "notes": ["Sites are numbered by element in the order of the structure's list, and are given only where an element's atoms differ by 0.05 e or more.", "A Bader charge is not an oxidation state: in a salt it's usually smaller, and in an alloy it also counts how the atoms share the space.", "Our own script averages the atoms' charges, and gives any maximum of the density on a bond between two like atoms of a non-metal or metalloid to those atoms.", "Electrons between the atoms, as in an electride, count as an atom's unless the density has a maximum there."], "caution": "The crystal's structure or ground state is in some doubt; see the notes after the results.", "structure": {"cell": {"a": 7.959, "c": 13.122}, "sites": [["Y", "4c", 0, 0, 0], ["Y", "16l", 0.1621, 0.6621, 0.1466], ["Zn", "8h", 0.3722, 0.8722, 0], ["Al", "4a", 0, 0, 0.25]], "relaxed_in": "r²SCAN", "starting_structure": "a calculated one from the Alexandria database"}, "values": {"mean_charges_e": {"Y": 1.3, "Zn": -1.96, "Al": -2.47}, "charges_of_unlike_sites_e": {"Y1": 1.42, "Y2": 1.27}, "mean_basin_volumes_Å3": {"Y": 20.3, "Zn": 31.6, "Al": 42.0}, "electrons_outside_the_atoms_per_formula_unit": 0.11}, "ground_state": {"method": "r²SCAN", "program": "our DFT code", "energy_above_hull_meV_per_atom": 23, "magnetic_order": "ferromagnetic", "kind_of_order_is_decided_in_this_method": false}, "notes_on_the_results": {"notes": ["The density has maxima away from the nuclei, whose 0.11 electrons per formula unit belong to no atom.", "The remaining notes are on the crystal's structure and ground state.", "The magnetic order is undecided, since a rougher run with opposed spins, which are slight within the atomic spheres, ended near or below parallel spins and wasn't followed up. DFT often gives a metal weak moments that the real one lacks, so this one's may not be real."]}, "run_times": {"this_property": ["Our DFT code, r²SCAN single point with Bader charges, 2 runs (16 atoms, 245 k-points, spin-polarised): 47 to 56 s each on 16 vCPUs (AMD EPYC)."]}}